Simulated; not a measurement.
{"formula": "Ge2SeS", "space_group": "Pmc2_1", "property": "point defect", "of": {"defect": "Ge vacancy", "site": ["Ge", "2b", 0.5, 0.3558, 0.2485]}, "method": {"name": "HSE06 supercell at one k-point, with the atoms held where r²SCAN+rVV10 left them after a search in PBEsol, and corrected for its size", "program": "VASP 6.6.1, with our DFT code for the band gap and the permittivities, and pydefect 0.10.1 for the correction", "known_error": "This sort of defect wasn't checked systematically, but donors' levels deeper than 0.1 eV were 0.3 eV from measured ones on average, and anion vacancies' 0.5 eV."}, "notes": ["Charges from +2 to −2 were calculated, in a supercell of 48 atoms whose images lie 9.7 Å apart. There, at one mean-value k-point, away from Γ, VASP relaxed 30 defect structures with PBEsol, and then, with r²SCAN+rVV10, the best at each charge that the defect held. A relaxation stops, often at its first step in the second functional, once it is predicted to gain under 4 meV more in the first or 8 meV in the second, and that gain is counted. One that runs out of steps may have up to 50 meV left. The size correction (after Kumagai and Oba) uses a static permittivity of 17 to 22 by axis. Of two sites it is on the one that is lowest at a charge of −2, by 0.03 eV in PBEsol. Its other charges were started only there, and on another site its levels may differ.", "Only the nearest neighbours are listed, so longer bonds may be left out.", "The remaining notes are on the crystal's structure and ground state.", "The gap in r²SCAN+rVV10 is typically 20 to 30% too narrow, by our tests."], "caution": "Some of these results are doubtful; see the notes after them.", "values": {"host_band_gap_eV": 1.55}, "structure": {"cell": {"a": 3.703, "b": 4.499, "c": 10.748}, "sites": [["Ge", "2a", 0, 0.1086, 0], ["Ge", "2b", 0.5, 0.3558, 0.2485], ["Se", "2a", 0, 0.2617, 0.7685], ["S", "2b", 0.5, 0.2392, 0.4682]], "relaxed_in": "r²SCAN+rVV10", "starting_structure": "a calculated one from the Materials Project"}, "ground_state": {"method": "r²SCAN+rVV10", "program": "our DFT code", "energy_above_hull_meV_per_atom": 31, "magnetic_order": "none"}, "notes_on_the_results": {"notes": ["VASP then ran HSE06 on three of the defect's structures and on the perfect cell, with the atoms held. Those are the states that were stable in r²SCAN or might become so, and the hybrid hasn't tested any other charge. The valence-band top is the perfect cell's highest level, moved by r²SCAN's step from its k-point to the true top, and the gap of 1.6 eV is HSE06's by our DFT code.", "As the Fermi level rises through the gap, the defect's charge seems to go from +2 to 0, then −2. (+2/0) isn't settled, and came out 0.13 eV above the valence-band top and 1.43 eV below the conduction-band bottom. It takes more than one electron at once, and there the charge +1 lies at most 0.13 eV higher (which is what a free hole adds to the charge of 0), so the size of any negative U isn't known. (0/−2) isn't settled: at a charge of −1, the search for a trapped hole found only one that has at most a quarter of its orbital on any one atom, and whose depth this method can't give. The charge of 0 may not be stable at all, since the state at a charge of −1 may lie lower.", "Counting from the valence-band top, the study from r²SCAN+rVV10's energies, in the same gap, has (0/−2) unsettled at 0.19 eV. Not all of that study's levels are settled.", "At a charge of −2, its nearest S (at first 2.42 Å away) moves by under 0.05 Å on average, and its 2 nearest Se (at first 2.54 Å away) move about 0.05 Å inwards. At a charge of 0, its nearest S (at first 2.42 Å away) moves about 0.25 Å inwards, and its 2 nearest Se (at first 2.54 Å away) move about 0.15 Å outwards. At a charge of +2, one Se atom nearby moves 2.1 Å, into the empty site, and then has 1 S at 2.23 Å and 1 Se at 2.37 Å.", "At a charge of 0 a carrier has a wide orbital, which in so small a cell gains up to 0.12 eV too much by exchange with itself, so it may be bound that much less.", "At a charge of +2 and +1 at least one starting structure didn't settle, or rearranged the whole cell, and is left out. At a charge of 0 or above, the vacancy's holes can bond the anions around it in many ways. So further starting structures brought those anions together, or moved one towards the empty site. The most promising new structures, if any, were also relaxed in r²SCAN+rVV10, and count where it finds them clearly lower. A still lower one isn't ruled out. That near the valence-band top, and at so high a charge, (+2/0) may not lie in the gap at all, given the error of the correction for the cell's size.", "These further numbers aren't settled. By HSE06's own states, at +2, 0 and −2, (0/−2) lies 0.38 eV above the valence-band top. The energy of a hole in a wide orbital depends on the cell. At its one k-point, the perfect crystal's highest filled level lies 0.19 eV below the valence-band top, and the hole gains up to 0.12 eV by exchange with itself."]}, "run_times": {"this_property": ["Our DFT code, r²SCAN single point, 2 runs (8 atoms): 10 s (60 k-points) and 10 s (210 k-points) on 4 vCPUs (Intel Xeon 6975P-C).", "Our DFT code, r²SCAN single point with band energies, 5 runs (8 atoms): from 6 s (60 k-points, bands at 10 k-points) to 17 s (60 k-points, bands at 84 k-points) on 4 vCPUs, summing to 50 s.", "Our DFT code, HSE06 single point with band energies (8 atoms, 96 k-points, bands at 4 k-points): 69 s on 16 vCPUs (AMD EPYC).", "Our DFT code, r²SCAN DFPT Γ-point phonons, permittivity and Born charges with their ground state (8 atoms, 120 k-points, 360-point k-mesh for the density and further k-points of its own for the field's response): 1.8 min on 16 vCPUs (AMD EPYC).", "pydefect, finite-size charge corrections, 32 runs: 2 to 4 s each on 4 vCPUs, summing to 74 s.", "Its runs, timed or not, include those on the perfect crystal, and the semilocal search for the defect's structures."]}}